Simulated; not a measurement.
{"formula": "Cu2HgSiSe3S", "space_group": "Cm", "property": "electric field gradients and quadrupole couplings", "method": {"name": "r²SCAN", "program": "dft", "known_error": "These runs use's own PAW data, which differ from the ground state's."}, "notes": ["The gradients are for atoms at rest. Vzz is the tensor's principal value of largest size. A coupling is the size of eQVzz/h, for the isotope's tabulated quadrupole moment Q (Stone, IAEA, INDC(NDS)-0833, 2021). A site's number counts its element's sites in the structure's order.", "Spin–orbit coupling is left out, which can move the gradients at and beside Hg. In our tests it moved some heavy elements' by next to nothing, and Bi's in Bi₂Se₃ by over half.", "We haven't compared a gradient at Hg with measurement, so the known error doesn't cover it.", "The remaining notes are on the crystal's structure and ground state.", "The ground state's two gaps alone don't show whether spin–orbit coupling has inverted the bands.", "r²SCAN puts Cu's and Ag's filled d levels too high, so such a compound's gap is typically 0.6 to 1.1 eV too narrow, and can close."], "caution": "Some of these results are doubtful; see the notes after them.", "values": {"sites": {"Cu": {"Vzz_1e21_V_per_m2": -1.53, "asymmetry": 0.38, "isotope": "63Cu", "quadrupole_coupling_size_MHz": 8.14, "highest_NQR_line_MHz": 4.17}, "Hg": {"Vzz_1e21_V_per_m2": 14.9, "asymmetry": 0.47, "Vzz_axis": "at 46° to its shortest bond (to S)", "isotope": "201Hg", "quadrupole_coupling_size_MHz": 140, "highest_NQR_line_MHz": 72.4}, "Si": {"Vzz_1e21_V_per_m2": -0.6, "asymmetry": 0.82}, "Se1": {"Vzz_1e21_V_per_m2": 21.3, "asymmetry": 0.52}, "Se2": {"Vzz_1e21_V_per_m2": 20.8, "asymmetry": 0.86}, "S": {"Vzz_1e21_V_per_m2": 9.16, "asymmetry": 0.34, "isotope": "33S", "quadrupole_coupling_size_MHz": 15.4, "highest_NQR_line_MHz": 7.83}}}, "structure": {"cell": {"a": 8.024, "b": 8.051, "c": 6.667, "beta": 126.48}, "sites": [["Cu", "4b", 0, 0.2352, 0], ["Hg", "2a", 0.4994, 0, 0.4876], ["Si", "2a", 1.0001, 0, 0.4773], ["Se", "2a", 0.6431, 0, 0.2123], ["Se", "4b", 0.1288, 0.2204, 0.7509], ["S", "2a", 0.0904, 0, 0.2307]], "relaxed_in": "r²SCAN", "starting_structure": "a calculated one from the Open Quantum Materials Database"}, "ground_state": {"method": "r²SCAN", "program": "dft", "energy_above_hull_meV_per_atom": 11, "magnetic_order": "none"}, "notes_on_the_results": {"notes": ["Where the asymmetry is near 1, Vzz's sign and axis say little."]}, "run_times": {"this_property": ["r²SCAN single point with electric field gradients (8 atoms, 245 k-points): 41 s on 4 vCPUs (Intel Xeon)."]}}